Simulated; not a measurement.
{"material": "amorphous SiO₂/largely crystalline HfO₂ with an oxide layer of Tb", "family": "dipole layers between amorphous silica and largely crystalline hafnia", "design": {"dopant": "Tb", "codopant": null, "share": 50}, "added_cations_1e14_per_cm2": {"Tb": 7.26}, "method": "Learned potentials made this structure. NEP89 quenched the two films, and PET-MAD relaxed them, and then, with every mass set to 25 u, melted the middle of the stack at 5000 K, held it at 3200 K for 4.5 ps, cooled it to 1400 K in 9 ps and then to 100 K, and relaxed it. r²SCAN in our DFT code at 500 eV (PAW, Γ point, dipole correction) then relaxed it for up to 12 steps, towards 0.12 eV/Å. Atoms tagged 0 stayed where the potentials put them, and those tagged 2 moved as one body. The undoped stacks' and crystalline oxides' values were calculated beforehand in our DFT code, with the same PAW files. A threshold shift is the vacuum step of a blank, which is the same stack with a layer of HfO₂, less this stack's. The learned potential is poor for open 4f shells, so it melted Y in place of Tb, and only the DFT relaxation tells the two apart. There Tb is trivalent, with its 4f electrons held in the core, so their levels are left out of the gap.", "check_against_measurements": "This method missed its check: for six elements, differences between mean shifts were 0.32 V off, where 0.25 was allowed and predicting no change gives 0.44. That supports a large change's direction, and not its size. The other quantities are unchecked. No measured shift was compared for Tb.", "limits": "There is no silicon channel, gate metal or fixed charge, and the layer was put at the interface by hand. The potentials have no explicit long-range electrostatics. PET-MAD's energies favour large dipoles more than r²SCAN's do, so it probably exaggerates differences between layers. The slab's free faces can set its gap. The melt's height is fixed by an assumed volume for each oxide, which the added thickness mostly repeats.", "note": "This is one small glass. Its step scatters from glass to glass by 0.6 to 1.2 V, depending on the layer, so only the mean of many is a prediction. A state's shares are as our DFT code divides it among the atoms, and another division would give other shares.", "caution": "Some of these results are doubtful; see the notes after them.", "zero_of_the_shifts": "The blank only adds HfO₂ to HfO₂, which should shift nothing, yet its vacuum step lies 0.26 ± 0.05 V from that of the stack with no layer, for an unknown cause. So the zero of these shifts is unsure by about that much, and those from the blank were mostly more negative than the measured ones.", "threshold_shift_of_all_cells_V": {"mean": -0.387, "standard_error": 0.08, "cells": 128, "mean_from_the_stack_with_no_layer": -0.123}, "r2SCAN": {"vacuum_step_hafnia_less_silica_eV": 0.023, "slab_gap_eV": 4.139, "highest_filled_state_shares": {"Si": 0.0, "O": 0.95, "Hf": 0.05, "Tb": 0.0}, "lowest_empty_state_shares": {"Si": 0.21, "O": 0.7, "Hf": 0.02, "Tb": 0.07}, "threshold_shift_V": -1.551, "largest_force_left_eV_per_angstrom": 0.093, "dopants": {"Tb": {"effective_coordination_number": 5.34, "oxygen_bond_angstrom": 2.277, "share_of_its_oxygens_on_Si": 0.45, "share_of_its_oxygens_on_Hf": 0.58}}, "Si_O_Si_bridges": 41, "oxygens_on_one_Si": 14, "O_O_bonds": 0}, "structure_from_the_learned_potentials": {"cell_angstrom": [10.5, 10.5, 29.0], "elements": "Si O O O O O O O O O Si O Si O O Si Si Si O O O O Si O O O O O Si O O Si O O O Si Si O O O O O O O O Si O Si O O Si Si Si O Si Si Si Si O O Si O O Si O O O Si O O Si O O O Hf Hf Hf O O Hf Hf O O O O Hf O O O Hf O O Hf O O O Hf O O Hf Hf Hf O Hf O O O O Hf O Hf O O O Hf Hf O O O O Hf O Hf O Hf O O O O Hf O O O O O O O Hf O O O O Hf Hf Tb O O Tb Tb O O O Tb Tb O Tb O O O O O Tb O Tb", "tags": "10111111100010110000100100100100111111000100100010111111100011001100011121121111111122221112121212122121122122222111212221212212122211211121122211111111111111111111", "positions_angstrom": [[6.96, 4.35, 11.334], [1.604, 3.578, 8.464], [9.052, 1.648, 9.383], [10.438, 3.505, 10.515], [7.72, 5.726, 11.857], [8.156, 9.748, 9.714], [7.005, 0.219, 12.075], [6.206, 4.598, 9.926], [5.6, 9.367, 10.338], [5.848, 6.997, 8.827], [1.526, 3.075, 6.931], [8.261, 9.441, 5.2], [9.36, 2.358, 10.772], [1.726, 1.472, 6.866], [9.973, 6.888, 11.673], [7.408, 3.741, 16.566], [8.939, 3.014, 5.846], [4.393, 4.19, 6.873], [9.164, 0.213, 7.323], [5.529, 4.785, 5.815], [4.022, 0.999, 10.246], [5.599, 0.946, 6.029], [9.341, 0.075, 5.706], [6.55, 4.291, 17.906], [7.541, 5.536, 7.384], [2.897, 3.779, 6.268], [4.226, 2.062, 12.702], [0.413, 10.182, 5.444], [8.28, 0.438, 8.644], [0.459, 9.786, 13.209], [4.138, 5.215, 8.106], [7.196, 8.347, 5.832], [1.501, 5.438, 10.558], [7.679, 8.289, 11.7], [0.706, 10.172, 10.336], [0.626, 0.19, 11.903], [1.503, 9.157, 9.312], [6.147, 4.072, 12.671], [1.435, 9.415, 7.684], [3.192, 10.084, 5.796], [8.231, 4.339, 5.143], [9.937, 1.328, 11.886], [5.116, 2.912, 7.569], [6.744, 0.899, 8.358], [8.42, 6.804, 9.557], [7.1, 5.345, 5.825], [7.702, 2.66, 6.87], [7.386, 6.855, 8.328], [3.032, 9.113, 9.852], [7.171, 6.848, 5.145], [1.424, 3.921, 10.034], [5.017, 5.7, 9.419], [3.29, 1.814, 11.44], [7.988, 3.064, 11.317], [4.328, 10.035, 9.612], [8.476, 6.977, 11.147], [7.082, 9.622, 10.917], [1.708, 10.411, 6.427], [7.702, 8.119, 7.362], [9.097, 1.572, 5.054], [3.584, 5.473, 15.598], [1.838, 7.462, 12.276], [4.488, 10.1, 8.024], [6.295, 1.896, 7.167], [0.89, 7.709, 9.636], [2.104, 0.903, 12.162], [5.653, 8.899, 5.85], [4.717, 10.113, 6.415], [10.487, 3.394, 6.357], [2.581, 3.123, 10.832], [0.982, 6.894, 11.041], [4.2, 6.046, 10.711], [4.686, 5.956, 23.945], [9.043, 4.719, 19.359], [5.322, 6.368, 18.479], [6.125, 9.459, 22.419], [6.197, 0.712, 16.379], [7.834, 7.761, 14.971], [7.988, 10.374, 17.484], [7.612, 0.319, 19.608], [2.449, 7.55, 19.755], [1.888, 8.28, 17.906], [7.07, 7.386, 18.178], [3.637, 5.693, 19.509], [2.244, 5.958, 23.894], [0.874, 2.458, 22.413], [9.937, 9.458, 23.945], [5.01, 0.709, 22.127], [0.831, 2.753, 20.336], [2.616, 2.43, 17.134], [8.427, 2.167, 19.733], [10.259, 7.708, 22.131], [3.721, 9.252, 17.205], [5.011, 7.707, 22.132], [1.454, 1.678, 15.65], [10.26, 4.209, 22.129], [0.183, 9.431, 18.486], [2.244, 2.458, 23.887], [4.302, 8.054, 18.862], [8.79, 4.206, 23.522], [6.128, 2.458, 22.424], [2.275, 4.19, 19.816], [9.937, 5.957, 23.945], [8.146, 8.43, 16.817], [3.255, 0.011, 18.673], [5.01, 4.206, 22.131], [2.286, 0.705, 21.932], [9.618, 7.709, 18.029], [0.875, 5.958, 22.419], [2.244, 9.461, 23.892], [3.538, 4.205, 23.519], [7.495, 2.46, 23.901], [7.538, 4.203, 21.938], [5.398, 7.588, 13.332], [10.05, 2.94, 18.784], [7.254, 3.929, 19.81], [7.538, 0.713, 21.938], [1.14, 9.107, 20.229], [7.537, 7.707, 21.937], [4.685, 9.457, 23.943], [3.538, 0.706, 23.517], [5.941, 1.038, 18.372], [6.124, 5.956, 22.421], [4.015, 1.039, 16.47], [3.539, 7.706, 23.52], [7.495, 9.461, 23.892], [5.977, 9.882, 20.318], [2.288, 4.209, 21.933], [8.994, 9.413, 19.803], [8.789, 7.707, 23.521], [9.938, 2.456, 23.942], [10.259, 0.707, 22.127], [6.463, 5.818, 20.222], [0.093, 0.973, 18.081], [4.686, 2.455, 23.946], [5.931, 2.464, 20.407], [3.47, 2.67, 19.12], [4.546, 0.972, 19.816], [7.495, 5.959, 23.894], [6.452, 2.707, 15.698], [1.273, 3.79, 18.049], [2.287, 7.707, 21.937], [0.875, 9.458, 22.417], [8.79, 0.707, 23.522], [1.065, 8.205, 14.672], [2.758, 9.285, 15.354], [5.691, 9.225, 16.449], [6.667, 5.903, 14.129], [9.751, 0.947, 15.962], [4.608, 5.188, 14.371], [5.288, 0.407, 14.387], [7.793, 4.976, 15.649], [6.626, 9.234, 13.888], [6.399, 1.976, 13.394], [4.409, 6.354, 16.7], [3.718, 6.438, 12.746], [7.79, 0.513, 14.924], [1.16, 6.008, 20.233], [10.181, 9.309, 16.169], [2.388, 6.337, 14.875], [3.247, 4.01, 16.227], [8.564, 7.07, 19.829], [8.761, 2.872, 17.003], [3.104, 0.739, 14.406]]}, "structure_after_r2SCAN": {"cell_angstrom": [10.5, 10.5, 29.0], "elements": "Si O O O O O O O O O Si O Si O O Si Si Si O O O O Si O O O O O Si O O Si O O O Si Si O O O O O O O O Si O Si O O Si Si Si O Si Si Si Si O O Si O O Si O O O Si O O Si O O O Hf Hf Hf O O Hf Hf O O O O Hf O O O Hf O O Hf O O O Hf O O Hf Hf Hf O Hf O O O O Hf O Hf O O O Hf Hf O O O O Hf O Hf O Hf O O O O Hf O O O O O O O Hf O O O O Hf Hf Tb O O Tb Tb O O O Tb Tb O Tb O O O O O Tb O Tb", "tags": "10111111100010110000100100100100111111000100100010111111100011001100011121121111111122221112121212122121122122222111212221212212122211211121122211111111111111111111", "positions_angstrom": [[6.916, 4.247, 11.254], [1.604, 3.578, 8.464], [9.097, 1.631, 9.335], [10.572, 3.296, 10.609], [7.646, 5.622, 11.835], [8.124, 9.726, 9.69], [6.92, 0.132, 12.032], [6.19, 4.576, 9.849], [5.537, 9.317, 10.299], [5.848, 6.997, 8.827], [1.526, 3.075, 6.931], [8.261, 9.441, 5.2], [9.362, 2.275, 10.767], [1.726, 1.472, 6.866], [9.884, 6.892, 11.678], [7.152, 3.314, 16.461], [8.939, 3.014, 5.846], [4.393, 4.19, 6.873], [9.164, 0.213, 7.323], [5.529, 4.785, 5.815], [3.991, 0.997, 10.218], [5.599, 0.946, 6.029], [9.341, 0.075, 5.706], [6.282, 3.859, 17.778], [7.541, 5.536, 7.384], [2.897, 3.779, 6.268], [4.055, 1.923, 12.742], [0.413, 10.182, 5.444], [8.28, 0.438, 8.644], [0.534, 9.714, 13.163], [4.138, 5.215, 8.106], [7.196, 8.347, 5.832], [1.397, 5.39, 10.587], [7.538, 8.194, 11.63], [0.569, 10.077, 10.285], [0.528, 0.115, 11.842], [1.45, 9.111, 9.298], [6.036, 3.871, 12.513], [1.435, 9.415, 7.684], [3.192, 10.084, 5.796], [8.231, 4.339, 5.143], [9.765, 1.164, 11.879], [5.116, 2.912, 7.569], [6.744, 0.899, 8.358], [8.418, 6.75, 9.55], [7.1, 5.345, 5.825], [7.702, 2.66, 6.87], [7.386, 6.855, 8.328], [2.966, 9.128, 9.856], [7.171, 6.848, 5.145], [1.459, 3.88, 10.045], [5.016, 5.694, 9.398], [3.226, 1.799, 11.408], [8.021, 3.058, 11.195], [4.277, 10.024, 9.604], [8.381, 6.89, 11.148], [7.022, 9.574, 10.864], [1.708, 10.411, 6.427], [7.702, 8.119, 7.362], [9.097, 1.572, 5.054], [3.333, 5.036, 15.476], [1.749, 7.369, 12.277], [4.488, 10.1, 8.024], [6.295, 1.896, 7.167], [0.87, 7.642, 9.604], [1.928, 0.96, 11.972], [5.653, 8.899, 5.85], [4.717, 10.113, 6.415], [10.487, 3.394, 6.357], [2.718, 3.21, 10.803], [0.89, 6.86, 11.028], [4.121, 6.019, 10.626], [4.405, 5.444, 23.774], [8.769, 4.235, 19.201], [5.071, 5.902, 18.354], [5.844, 8.947, 22.247], [5.904, 0.286, 16.254], [7.602, 7.406, 14.809], [7.72, 9.928, 17.333], [7.33, -0.168, 19.467], [2.171, 7.048, 19.59], [1.633, 7.81, 17.733], [6.814, 6.911, 18.003], [3.365, 5.197, 19.333], [1.963, 5.446, 23.722], [0.593, 1.946, 22.242], [9.656, 8.946, 23.773], [4.729, 0.197, 21.956], [0.551, 2.259, 20.17], [2.346, 1.989, 16.99], [8.143, 1.687, 19.56], [9.978, 7.196, 21.959], [3.473, 8.783, 17.074], [4.73, 7.195, 21.96], [1.192, 1.275, 15.5], [9.979, 3.697, 21.958], [-0.065, 8.976, 18.331], [1.963, 1.947, 23.715], [4.037, 7.574, 18.724], [8.51, 3.695, 23.351], [5.847, 1.946, 22.252], [1.997, 3.714, 19.658], [9.656, 5.446, 23.773], [7.892, 8.003, 16.683], [2.97, -0.481, 18.536], [4.729, 3.695, 21.959], [2.005, 0.194, 21.76], [9.374, 7.257, 17.86], [0.594, 5.447, 22.247], [1.963, 8.95, 23.72], [3.257, 3.694, 23.348], [7.214, 1.949, 23.729], [7.257, 3.692, 21.766], [5.145, 7.22, 13.239], [9.78, 2.464, 18.636], [6.986, 3.441, 19.669], [7.257, 0.201, 21.767], [0.864, 8.602, 20.063], [7.256, 7.196, 21.766], [4.404, 8.945, 23.771], [3.257, 0.194, 23.345], [5.646, 0.541, 18.233], [5.844, 5.445, 22.249], [3.73, 0.593, 16.329], [3.258, 7.194, 23.349], [7.214, 8.949, 23.72], [5.7, 9.379, 20.15], [2.007, 3.698, 21.761], [8.728, 8.948, 19.63], [8.508, 7.195, 23.35], [9.658, 1.945, 23.771], [9.978, 0.195, 21.955], [6.19, 5.333, 20.069], [-0.15, 0.516, 17.913], [4.405, 1.943, 23.774], [5.652, 1.972, 20.235], [3.18, 2.176, 18.968], [4.259, 0.489, 19.675], [7.214, 5.447, 23.722], [6.137, 2.319, 15.628], [0.993, 3.33, 17.897], [2.006, 7.196, 21.765], [0.594, 8.946, 22.246], [8.51, 0.196, 23.35], [0.855, 7.813, 14.544], [2.536, 8.86, 15.233], [5.435, 8.799, 16.256], [6.426, 5.575, 14.082], [9.504, 0.527, 15.801], [4.368, 4.752, 14.256], [5.01, 0.057, 14.226], [7.578, 4.527, 15.531], [6.367, 8.915, 13.739], [6.164, 1.749, 13.405], [4.177, 5.93, 16.553], [3.493, 6.04, 12.66], [7.509, 0.173, 14.813], [0.874, 5.514, 20.058], [9.917, 8.876, 16.002], [2.135, 5.908, 14.765], [2.983, 3.582, 16.098], [8.326, 6.57, 19.666], [8.482, 2.414, 16.864], [2.793, 0.326, 14.245]]}, "notes_on_the_results": {"known_limit": "Where our DFT code holds a lanthanide's 4f shell in the core, it uses pslibrary's PAW files with an added f projector. That projector was set by agreement with VASP, so a repeat in VASP isn't wholly independent. "}, "run_times": ["melt and quench of 2 cells with the learned potential PET-MAD, 64 runs (164 atoms): 2,140 to 5,360 s each on 4 vCPUs (AMD EPYC, Intel Xeon).", "r²SCAN relaxation in our DFT code, 128 runs (164 atoms): 125 to 1,209 s each on 16 vCPUs (AMD EPYC, Intel Xeon).", "HSE06 single point in our DFT code, 4 runs (164 atoms): 485 to 1,834 s each on 16 vCPUs (AMD EPYC, Intel Xeon)."]}